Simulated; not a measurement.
{"formula": "Na2SrGeS4", "space_group": "R3c", "property": "relaxed structure and ground state", "method": {"name": "vdW-DF2", "program": "VASP 6.6.1", "in_general": "The crystal is relaxed with density functional theory in VASP, a plane-wave PAW code, using vdW-DF2, a nonlocal van der Waals functional, with spin. DFT starts from a learned potential's guess (PET-MAD or PET-OMat) where that lies near the starting structure, and from the starting structure too where the guess goes far. A few collinear magnetic orders are tried wherever a moment survives, and the relaxation keeps the starting symmetry unless such an order lowers it. All this is at 0 K, for perfectly ordered crystals, without zero-point energy, spin–orbit coupling or a Hubbard U. VASP gives the energies, forces and stresses, and our own optimiser moves the atoms and the cell, with the stress corrected for the finite cutoff."}, "structure": {"cell": {"a": 24.105, "c": 7.117}, "sites": [["Na", "18b", 0.0064, 0.4639, 0.0242], ["Na", "18b", 0.0681, 0.3574, 0.8333], ["Sr", "18b", 0.1446, 0.0105, 0.2946], ["Ge", "18b", 0.0013, 0.1915, 0.797], ["S", "18b", 0.0022, 0.2542, 0.5496], ["S", "18b", 0.0086, 0.1052, 0.6981], ["S", "18b", 0.0761, 0.2548, 1.0121], ["S", "18b", 0.1848, 0.4262, 0.6327]], "relaxed_in": "vdW-DF2", "starting_structure": "a measured one from the Crystallography Open Database", "before_relaxation": {"space_group": "R3c", "cell": {"a": 23.543, "c": 6.946}, "sites": [["Na", "18b", 0.0043, 0.465, 0], ["Na", "18b", 0.0636, 0.3544, 0.8247], ["Sr", "18b", 0.1475, 0.0087, 0.2852], ["Ge", "18b", 0.0008, 0.1892, 0.7867], ["S", "18b", 0.0023, 0.2504, 0.5418], ["S", "18b", 0.0067, 0.1022, 0.6912], ["S", "18b", 0.0779, 0.2486, 0.9951], ["S", "18b", 0.1849, 0.4273, 0.6203]]}}, "values": {"volume_Å3_per_atom": 24.87, "density_g_per_cm3": 2.79, "formation_energy_eV_per_atom": -1.33, "band_gap_eV": 2.12, "least_direct_gap_eV": 2.12, "magnetic_order": "none"}, "measured": ["Measured at an unlisted temperature: a = 23.543 Å and c = 6.946 Å (Wu et al., Chemical Science, 2019; COD 1550650). The relaxed volume is 7.4% larger. In the measured cell, the relaxed fractional coordinates put every atom within 0.18 Å of its measured place. One Na atom's 2 nearest Na in the measured crystal lie at a mean of 3.26 Å, and in the relaxed one the same atoms lie at a mean of 3.44 Å. Either the calculation or the measurement may be at fault, since published coordinates are often much less sure than the cell."], "notes_on_the_results": {"notes": ["Relaxed Na₂SrGeS₄: space group R3c, 48 atoms in the primitive cell, 24.87 Å³ per atom, 2.79 g/cm³", "Neighbours: Na1 has 6 S at 2.86 to 3.08 Å [NaS₆ octahedron, angles 78 to 99°]. Na2 has 6 S at 2.83 to 3.35 Å. Sr has 7 S at 3.04 to 3.30 Å. Ge has 4 S (1 at 2.27, 2 at 2.29 and 1 at 2.31 Å) [GeS₄ tetrahedron, angles 103 to 115°]. S1 has 1 Ge at 2.31 Å, 5 Na at 2.90 to 3.35 Å and 1 Sr at 3.30 Å. S2 has 1 Ge at 2.29 Å and 3 Sr (1 at 3.04, 1 at 3.07 and 1 at 3.11 Å). S3 has 1 Ge at 2.27 Å, 4 Na (2 at 2.87, 1 at 2.90 and 1 at 3.22 Å) and 1 Sr at 3.28 Å. S4 has 1 Ge at 2.29 Å, 3 Na (1 at 2.83, 1 at 2.86 and 1 at 3.08 Å) and 2 Sr at 3.18 and 3.19 Å. The shortest Na–Na distance is 3.45 Å, Na–Ge 3.49 Å, Na–Sr 3.74 Å and Sr–Ge 3.76 Å.", "DFT ends in this structure both from the starting structure and from a learned potential's guess.", "Formation energy: −1.330 eV per atom, from bcc Na (space group Im-3m), fcc Sr (space group Fm-3m), Ge (space group Fd-3m) and orthorhombic S₈ (space group Fddd).", "Magnetism: no moments survive from a start with parallel spins.", "Band gap (vdW-DF2): 2.12 eV, direct, at Γ."]}, "run_times": {"this_calculation": ["The learned potential PET-MAD, first guess at the structure, which DFT may not use (48 atoms): 16 s on 4 vCPUs (Intel Xeon).", "VASP, vdW-DF2 single point, 3 runs (48 atoms): from 4.5 min to 7.7 min (both of those: 5 k-points, spin-polarised, light settings) on 32 vCPUs, summing to 19 min.", "The learned potential PET-OMat, finite-difference Hessian to precondition DFT's relaxation, 2 runs (48 atoms): 15 to 17 s each on 4 vCPUs (Intel Xeon).", "VASP, vdW-DF2 relaxation, 2 runs (48 atoms): 14 min (5 k-points, 4 steps) and 17 min (4 k-points, 6 steps) on 32 vCPUs (AMD EPYC).", "VASP, vdW-DF2 single point with band energies (48 atoms, 8 k-points, bands at 35 k-points): 38 min on 32 vCPUs (AMD EPYC).", "Together these used 47 vCPU-hours."]}}